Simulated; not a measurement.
{"formula": "Li2MoO3(TeO3)", "space_group": "P2_1/c", "property": "the band gap in LAK, TASK, mTASK or HLE17, semilocal stand-ins for a hybrid", "method": {"name": "a meta-GGA made for gaps, starting from the crystal as relaxed in r²SCAN", "program": "VASP 6.6.1", "settings": {"functional": "mTASK"}, "run_in": "mTASK", "in_general": "Each meta-GGA is self-consistent on the ground state's structure and magnetic order, without spin–orbit coupling. Against measured gaps, our mean signed errors for s–p semiconductors and for insulators over 4.5 eV were: TASK +0.1 and −0.5 eV, mTASK +0.4 and +0.5, LAK −0.2 and −2.4, HLE17 −0.3 and −1.7, and r²SCAN −0.6 and −2.5. All were low for oxides with empty d shells, and TASK averaged −0.7 in oxides and fluorides. VASP gives the levels, and our own scripts find the band edges. Any check in GPAW calls Libxc through a wrapper of our own for LAK and HLE17, and makes some of its PAW files afresh."}, "structure": {"cell": {"a": 5.378, "b": 13.071, "c": 8.437, "beta": 124.49}, "sites": [["Li", "4e", 0.0335, 0.0685, 0.2348], ["Li", "4e", 0.2606, 0.1458, 0.0169], ["Mo", "4e", 0.4736, 0.0892, 0.7545], ["Te", "4e", 0.1845, 0.7081, 0.9351], ["O", "4e", 0.1661, 0.055, 0.7675], ["O", "4e", 0.1943, 0.691, 0.71], ["O", "4e", 0.2179, 0.2495, 0.6908], ["O", "4e", 0.3025, 0.0209, 0.1627], ["O", "4e", 0.3107, 0.091, 0.5078], ["O", "4e", 0.3329, 0.6553, 0.4652]], "relaxed_in": "r²SCAN", "starting_structure": "a measured one from the Crystallography Open Database"}, "values": {"band_gap_in_mTASK_in_eV": 3.96, "excess_of_the_least_direct_gap_over_the_band_gap_in_mTASK_in_eV": 0.07}, "notes_on_the_results": {"notes": ["Band gap in mTASK, by VASP, on the structure that r²SCAN gave: 3.96 eV, indirect, from Γ to a point near k = (0.07, 0.06, 0.43). The least direct gap is 4.03 eV, at Γ. Here k is in the reciprocal axes of the conventional cell.", "Band gap in r²SCAN itself, by our DFT code in the ground state: 3.36 eV, indirect, from Γ to a point near k = (0.07, 0.06, 0.43)."]}, "run_times": {"this_calculation": ["VASP, mTASK ground state and band-edge search (40 atoms, 20 k-points): 28 min on 16 vCPUs (AMD EPYC)."]}}